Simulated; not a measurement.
{"formula": "C19H9F6O3P", "space_group": "R-3c", "property": "point defect", "of": {"defect": "Cl on F's site"}, "method": {"name": "HSE06 supercell at one k-point, with the atoms held where r²SCAN+rVV10 left them after a search in PBEsol, and corrected for its size", "program": "VASP 6.6.1, with our DFT code for the band gap and the permittivities, and pydefect 0.10.1 for the correction"}, "notes": ["Charges from +2 to −2 were calculated, in a supercell of 76 atoms whose images lie 9.2 Å apart. There, at one mean-value k-point, away from Γ, VASP relaxed 14 defect structures with PBEsol, and then, with r²SCAN+rVV10, the best at each charge that the defect held. A relaxation stops, often at its first step in the second functional, once it is predicted to gain under 4 meV more in the first or 8 meV in the second, and that gain is counted. One that runs out of steps may have up to 50 meV left. The size correction (after Kumagai and Oba) uses a static permittivity of 2.9 to 4.7 by axis.", "VASP then ran HSE06 on one of the defect's structures and on the perfect cell, with the atoms held. Those are the states that were stable in r²SCAN or might become so, and the hybrid hasn't tested any other charge. The valence-band top is the perfect cell's highest level, moved by r²SCAN's step from its k-point to the true top, and the gap of 2.6 eV is HSE06's by our DFT code.", "An electron that might trap itself beside it wasn't sought. Only the nearest neighbours are listed, so longer bonds may be left out.", "The remaining notes are on the crystal's structure and ground state.", "In a crystal of molecules, the gap in r²SCAN+rVV10 was typically 35 to 45% narrower than by G₀W₀ in our tests."], "caution": "Some of these results are doubtful; see the notes after them.", "structure": {"cell": {"a": 12.756, "c": 16.429}, "sites": [["C", "6a", 0, 0, 0.25], ["C", "18e", 0.1088, 0, 0.25], ["C", "18e", 0.3227, 0, 0.25], ["C", "36f", 0.0067, 0.4513, 0.9122], ["C", "36f", 0.1075, 0.2181, 0.7481], ["H", "18e", 0.4077, 0, 0.25], ["H", "36f", 0.0783, 0.5289, 0.5914], ["P", "6b", 0, 0, 0], ["O", "18e", 0.7828, 0, 0.25], ["F", "36f", 0.0511, 0.1192, 0.057]], "relaxed_in": "r²SCAN+rVV10", "starting_structure": "a measured one from the Crystallography Open Database"}, "values": {"host_band_gap_eV": 2.58, "stable_charges": [0], "transition_levels": []}, "ground_state": {"method": "r²SCAN+rVV10", "program": "our DFT code", "energy_above_hull_meV_per_atom": 194, "magnetic_order": "none"}, "notes_on_the_results": {"notes": ["The defect is neutral at every Fermi level, with no level found in the gap. No positive state was found to be stable in the gap. No negative state was found to be stable in the gap.", "Counting from the valence-band top, the study from r²SCAN+rVV10's energies, in the same gap, has no level in the gap.", "At a charge of 0, it has 1 P at 2.15 Å and 2 H at 2.41 to 2.57 Å, where F had 1 P at 1.62 Å and 2 H at 2.42 to 2.51 Å, and lies 0.4 Å off the site.", "HSE06 often makes so wide a gap too narrow, by a few tenths of an eV or, in the widest, by over 2 eV, so levels may lie further from one edge or both than is given, and one just inside the true gap may be missed.", "The remaining notes are on the crystal's structure and ground state.", "Its volume ends 5% smaller than in the measured structure from which it began. The calculation leaves out thermal and zero-point expansion."], "on_the_method": {"known_error": "This sort of defect wasn't checked systematically, but donors' levels deeper than 0.1 eV were 0.3 eV from measured ones on average, and anion vacancies' 0.5 eV."}}, "run_times": {"this_property": ["Our DFT code, r²SCAN single point, 2 runs (76 atoms): 17 s (54 k-points) and 19 s (3×3×3 k-mesh) on 16 vCPUs (Intel Xeon).", "Our DFT code, r²SCAN single point with band energies, 3 runs (76 atoms): from 14 s (32 k-points, bands at 4 k-points) to 22 s (3×3×3 k-mesh, bands at 24 k-points) on 16 vCPUs (Intel Xeon), summing to 57 s.", "Our DFT code, HSE06 single point (76 atoms, 3×3×3 k-mesh): 2.5 min on 32 vCPUs (Intel Xeon).", "Our DFT code, r²SCAN DFPT Γ-point phonons, permittivity and Born charges with their ground state (76 atoms, 3×3×3 k-mesh, further k-points of its own for the field's response): 5.1 min on 16 vCPUs (Intel Xeon).", "pydefect, finite-size charge corrections, 11 runs: 2 to 3 s each on 4 vCPUs (Intel Xeon), summing to 26 s.", "Its runs, timed or not, include those on the perfect crystal, and the semilocal search for the defect's structures."]}}